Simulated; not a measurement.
{"formula": "La2Au6Zn", "space_group": "P-3m1", "property": "electric field gradients and quadrupole couplings", "method": {"name": "r²SCAN", "program": "dft", "known_error": "These runs use's own PAW data, which differ from the ground state's."}, "notes": ["The gradients are for atoms at rest. Vzz is the tensor's principal value of largest size. A coupling is the size of eQVzz/h, for the isotope's tabulated quadrupole moment Q (Stone, IAEA, INDC(NDS)-0833, 2021).", "Spin–orbit coupling is left out, which can move the gradients at and beside Au. In our tests it moved some heavy elements' by next to nothing, and Bi's in Bi₂Se₃ by over half."], "caution": "Some of these results are doubtful; see the notes after them.", "structure": {"cell": {"a": 6.36, "c": 5.563}, "sites": [["La", "2d", "1/3", "2/3", 0.1766], ["Au", "6i", 0.1793, 0.8207, 0.6907], ["Zn", "1a", 0, 0, 0]], "relaxed_in": "r²SCAN", "starting_structure": "a calculated one from the Alexandria database"}, "values": {"sites": {"La": {"Vzz_1e21_V_per_m2": -3.32, "asymmetry": 0.0, "isotope": "139La", "quadrupole_coupling_size_MHz": 16.5, "highest_NQR_line_MHz": 3.54}, "Au": {"Vzz_1e21_V_per_m2": -9.7, "asymmetry": 0.54, "Vzz_axis": "at 33° to its shortest bond (to Zn)", "isotope": "197Au", "quadrupole_coupling_size_MHz": 128, "highest_NQR_line_MHz": 67.2}, "Zn": {"Vzz_1e21_V_per_m2": -0.07, "asymmetry": 0.0, "isotope": "67Zn", "quadrupole_coupling_size_MHz": 0.217, "highest_NQR_line_MHz": 0.065}}}, "ground_state": {"method": "r²SCAN", "program": "dft", "energy_above_hull_meV_per_atom": 56, "magnetic_order": "none"}, "notes_on_the_results": {"notes": ["By Löwdin's projections in the DFT code, Au's d orbitals hold 9.70 electrons, and dxy + dx²−y² − (dxz + dyz)/2 − dz² is −0.03, with z along the axis of Vzz. These counts move charge from anions to cations, so they compare only between sites with like neighbours, and to about 0.03 electron. A positive imbalance makes Vzz more positive, but uneven p orbitals, which aren't counted, often outweigh it.", "The gradient at Au is less sure than the known error says. Those of linear gold(I) were 11 to 38% too small, and those of square-planar gold(III) up to 1.9 mm/s off, most of all where the measured one is near zero.", "At La and Zn, a coarser mesh of k-points may change the gradient by up to a quarter, or by 0.04 × 10²¹ V/m² where it is small."]}, "run_times": {"this_property": ["r²SCAN single point with electric field gradients (9 atoms, 2,535 k-points): 2.5 min on 4 vCPUs (Intel Xeon).", "r²SCAN single point with electric field gradients on a coarser k-mesh as a check (9 atoms, 1,152 k-points): 91 s on 4 vCPUs (Intel Xeon).", "r²SCAN single point (9 atoms, 576 k-points): 34 s on 4 vCPUs (Intel Xeon).", "Together these used 18 vCPU-minutes."]}}